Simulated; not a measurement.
{"formula": "MgIrSb", "space_group": "F-43m", "property": "Mössbauer parameters", "of": {"nucleus": "121Sb"}, "method": {"name": "r²SCAN", "program": "dft", "known_error": "In our tests its isomer shifts missed 16 measured ones by 0.5 mm/s on average, and its quadrupole couplings missed 83 measured ones of various elements, three of them Sb's, by 10% in the median."}, "notes": ["The parameters are for atoms at rest. Velocities are for the γ ray of 37.13 keV.", "The isomer shift is against InSb, from the density at the nucleus by a straight line that is fitted to the measured shifts of 16 sites. In our tests that line put InSb itself at +0.47 mm/s, and not at zero. How well it ranks similar crystals hasn't been tested.", "The values leave out spin–orbit coupling."], "caution": "The crystal's structure or ground state is in some doubt; see the notes after the results.", "structure": {"cell": {"a": 6.217}, "sites": [["Mg", "4a", 0, 0, 0], ["Ir", "4c", 0.25, 0.25, 0.25], ["Sb", "4b", 0.5, 0.5, 0.5]], "relaxed_in": "r²SCAN", "starting_structure": "a calculated one, made by putting other elements into a structure from the Materials Project or the Crystallography Open Database and relaxing it with the learned potential PET-OMat"}, "values": {"sites": {"Sb": {"isomer_shift_mm_per_s": 2.04, "quadrupole_coupling_mm_per_s": 0}}}, "ground_state": {"method": "r²SCAN", "program": "dft", "energy_above_hull_meV_per_atom": 12, "magnetic_order": "none"}, "notes_on_the_results": {"notes": ["By Löwdin's projections, Sb's valence shell holds 1.68 s and 3.70 p electrons. These counts move charge from anions to cations, so they compare only between sites with like neighbours, and to about 0.03 electron. In a few test crystals an s electron was worth about −19 mm/s of shift, and a p electron +1.", "The remaining notes are on the crystal's structure and ground state.", "The crystal lies 12 meV per atom above another structure of this formula, one from our own calculations in space group Fm-3m."]}, "run_times": {"this_property": ["r²SCAN single point with electric field gradients, 2 runs (3 atoms): 11 s (19×19×19 k-mesh) and 22 s (26×26×26 k-mesh) on 4 vCPUs (AMD EPYC).", "r²SCAN single point (3 atoms, 15×15×15 k-mesh): 9 s on 4 vCPUs (AMD EPYC).", "Together these used 2.8 vCPU-minutes."]}}